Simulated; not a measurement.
{"formula": "MgAu6Sn", "space_group": "P4/mmm", "property": "Mössbauer parameters", "of": {"nucleus": "197Au"}, "method": {"name": "r²SCAN", "program": "dft", "known_error": "Those of linear gold(I) were 11 to 38% too small, and those of square-planar gold(III) up to 1.9 mm/s off, most of all where the measured one is near zero."}, "notes": ["Spin–orbit coupling is left out, which can move the gradients at and beside Au and Sn. In our tests it moved some heavy elements' by next to nothing, and Bi's in Bi₂Se₃ by over half."], "structure": {"cell": {"a": 4.123, "c": 8.561}, "sites": [["Mg", "1a", 0, 0, 0], ["Au", "1c", 0.5, 0.5, 0], ["Au", "1d", 0.5, 0.5, 0.5], ["Au", "4i", 0, 0.5, 0.2372], ["Sn", "1b", 0, 0, 0.5]], "relaxed_in": "r²SCAN", "starting_structure": "a calculated one from the Alexandria database"}, "values": {"sites": {"Au1": {"isomer_shift_mm_per_s": null, "quadrupole_splitting_mm_per_s": -1.07, "Vzz_1e21_V_per_m2": -10.1, "asymmetry": 0, "Vzz_axis": "along c"}, "Au2": {"isomer_shift_mm_per_s": null, "quadrupole_splitting_mm_per_s": -0.7, "Vzz_1e21_V_per_m2": -6.64, "asymmetry": 0, "Vzz_axis": "along c"}, "Au3": {"isomer_shift_mm_per_s": null, "quadrupole_splitting_mm_per_s": -0.93, "Vzz_1e21_V_per_m2": -8.71, "asymmetry": 0.17, "Vzz_axis": "at right angles to c"}}}, "ground_state": {"method": "r²SCAN", "program": "dft", "energy_above_hull_meV_per_atom": 65, "magnetic_order": "none"}, "notes_on_the_results": {"notes": ["The parameters are for atoms at rest. Velocities are for the γ ray of 77.3 keV. The splitting has the sign of eQVzz, for the ground level's tabulated quadrupole moment Q of +547 mb (Stone, IAEA, INDC(NDS)-0833, 2021). A site's number counts its element's sites in the structure's order.", "At Au1 the isomer shift comes out as +0.70 mm/s.", "At Au2 the isomer shift comes out as +0.69 mm/s.", "At Au3 the isomer shift comes out as +0.63 mm/s.", "By Löwdin's projections in the DFT code, Au1's d orbitals hold 9.79 electrons, and dxy + dx²−y² − (dxz + dyz)/2 − dz² is +0.02, with z along the axis of Vzz; Au2's d orbitals hold 9.72 electrons, and dxy + dx²−y² − (dxz + dyz)/2 − dz² is −0.07, with z along the axis of Vzz; Au3's d orbitals hold 9.77 electrons, and dxy + dx²−y² − (dxz + dyz)/2 − dz² is −0.01, with z along the axis of Vzz. These counts move charge from anions to cations, so they compare only between sites with like neighbours, and to about 0.03 electron. A positive imbalance makes Vzz more positive, but uneven p orbitals, which aren't counted, often outweigh it.", "The isomer shift is against a source in Pt, from the density at the nucleus by a straight line that is fitted to the measured shifts of 12 sites. It misses those by nearly a fifth of their range, so the shift isn't given as a value."]}, "run_times": {"this_property": ["r²SCAN single point with electric field gradients (8 atoms, 2,700 k-points): 2.0 min on 4 vCPUs (Intel Xeon).", "r²SCAN single point with electric field gradients on a coarser k-mesh as a check (8 atoms, 1,210 k-points): 36 s on 4 vCPUs (Intel Xeon).", "r²SCAN single point (8 atoms, 576 k-points): 38 s on 4 vCPUs (Intel Xeon).", "Together these used 13 vCPU-minutes."]}}